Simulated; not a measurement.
{"formula": "Cs2LiAl3F12", "space_group": "R-3m", "property": "elastic stiffness", "method": {"name": "r²SCAN, from the stresses under strains of about 1% with the atoms relaxed, at 0 K", "program": "dft", "known_error": "In our tests of r²SCAN on semiconductors and insulators without moments, the bulk modulus was typically 6% from the measured one (167 crystals), and the shear modulus 4%, mostly too high (57)."}, "notes": ["The constants are the independent ones, in Voigt's notation, with x along a and y in the plane of a and b.", "The first three moduli are a polycrystal's, as Hill's means of Reuss's and Voigt's bounds, and they give the sound speeds and the Debye temperature. The hydrostatic bulk modulus is a single crystal's, in the limit of zero pressure. The minimum conductivity is Cahill's estimate of what vibrations alone would carry in the same solid fully disordered, at high temperature, and isn't the crystal's.", "An elastically stable crystal can still have unstable vibrations.", "The remaining notes are on the crystal's structure and ground state.", "The gap of a halide in r²SCAN is typically 25 to 35% too narrow, by our tests."], "values": {"bulk_modulus_GPa": 58.4, "shear_modulus_GPa": 34.1, "young_modulus_GPa": 85.6, "poisson_ratio": 0.26, "elastically_stable": true, "elastic_constants_GPa": {"C11": 137, "C12": 41.8, "C13": 26.2, "C33": 83.4, "C44": 23.8, "C14": -6.3}, "density_g_per_cm3": 3.93, "hydrostatic_bulk_modulus_GPa": 56.2, "bulk_modulus_bounds_GPa": [56.2, 60.6], "shear_modulus_bounds_GPa": [31.7, 36.5], "universal_anisotropy_index": 0.85, "bulk_over_shear_modulus": 1.71, "young_moduli_along_x_y_z_GPa": [117, 117, 75.7], "linear_compressibilities_along_x_y_z_per_TPa": [4.23, 4.23, 9.33], "longitudinal_sound_speed_km_per_s": 5.14, "transverse_sound_speed_km_per_s": 2.94, "mean_sound_speed_km_per_s": 3.27, "debye_temperature_K": 408, "minimum_lattice_thermal_conductivity_W_per_m_K": 1.1}, "structure": {"cell": {"a": 6.974, "c": 17.488}, "sites": [["Cs", "6c", 0, 0, 0.373], ["Li", "3a", 0, 0, 0], ["Al", "9d", 0.5, 0, 0.5], ["F", "18h", 0.1255, 0.8745, 0.1821], ["F", "18h", 0.1385, 0.8615, 0.9317]], "relaxed_in": "r²SCAN", "starting_structure": "a measured one from the Crystallography Open Database"}, "ground_state": {"method": "r²SCAN", "program": "dft", "energy_above_hull_meV_per_atom": 0, "magnetic_order": "none"}, "run_times": {"this_property": ["r²SCAN relaxation in a fixed cell for the elastic constants, 5 runs (18 atoms, 108 k-points): from 6 s (2 steps) to 22 s (4 steps) on 16 vCPUs (AMD EPYC), summing to 80 s."]}}